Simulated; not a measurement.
{"formula": "Ag2HgSiTe2Se2", "space_group": "C2", "property": "lattice thermal conductivity", "of": {"temperature_K": 600}, "method": {"name": "the phonons' Boltzmann equation with three-phonon, four-phonon and isotope scattering, and wave-like tunnelling between branches, on forces from r²SCAN+rVV10", "program": "The DFT code, phono3py 4.13 and FourPhonon 1.3, with our own scripts for the force constants", "known_error": "In our tests near 300 K, some in PBEsol, crystals that were too anharmonic for this method or had imaginary modes came out at 0.3 to 4 times the measured value."}, "notes": ["Te and Se are ordered here on sites with like surroundings, over which a real sample may mix them at random. The conductivity is the ordered model's. Scattering by disorder is left out, so the disordered alloy's may be several times lower, above all where it mixes unlike masses.", "Wavevectors q are in the reciprocal axes of the conventional cell.", "The values leave out spin–orbit coupling.", "The remaining notes are on the crystal's structure and ground state.", "r²SCAN+rVV10 puts Cu's and Ag's filled d levels too high, so such a compound's gap is typically 0.6 to 1.1 eV too narrow, and can close.", "With spin–orbit coupling a gap in r²SCAN+rVV10 is usually too narrow, so it needn't be nearer the real one than the gap without."], "caution": "Some of these results are doubtful; see the notes after them.", "values": {"conductivity_W_per_m_K": null}, "structure": {"cell": {"a": 13.377, "b": 6.056, "c": 6.024, "beta": 115.11}, "sites": [["Ag", "4c", 0.2454, 0, 0.292], ["Hg", "2a", 0, 0.609, 0], ["Si", "2b", 0, 0.0854, 0.5], ["Te", "4c", 0.1346, 0.8299, 0.8264], ["Se", "4c", 0.1062, 0.2772, 0.3553]], "relaxed_in": "r²SCAN+rVV10", "starting_structure": "a calculated one from the Open Quantum Materials Database"}, "ground_state": {"method": "r²SCAN+rVV10", "program": "dft", "energy_above_hull_meV_per_atom": 67, "magnetic_order": "none"}, "notes_on_the_results": {"notes": ["The conductivity isn't settled, since in displacements as large as thermal motion's at 600 K the cubic forces are 33.5% of the harmonic ones, and we trust force constants of the lattice at rest only up to 30%. The fitted force constants give no imaginary phonon.", "Its phonons' widths are on average 34.8% of their frequencies, counting none as over 100%, where we trust this perturbation theory only up to 8%. Without four-phonon scattering, whose calculated rates are unsure once they are so high, the mean width would be 15.9%. The solution itself came to 0.26 W/(m K), as a mean over directions. That and the figures below may be far off, and count as no values. In our tests, crystals that were too anharmonic mostly came out at 0.4 to 0.9 times their measured conductivities, but CuI at 4 times. The force constants were fitted to the forces in 178 randomly displaced supercells, with Born charges found by perturbation theory with r²SCAN.", "By direction, the solution came to 0.26 W/(m K) along a, 0.24 along b and 0.27 along c, and its principal values are 0.24, 0.26 and 0.27. The lowest lies along b.", "The heat capacity is 1.48 MJ/(m³ K). In displacements as large as classical thermal motion's, the cubic forces are 34% of the harmonic ones. The strongest bonds set that figure, which says little of a loosely held atom. Over all the modes, most of which carry little heat, the phonons' widths are on average 34.8% of their frequencies, and would be 15.9% without four-phonon scattering. Four-phonon collisions make 55% of the scattering of those that carry the heat.", "Half of the heat is carried by phonons below 21 cm⁻¹, and nine tenths below 137, in a spectrum that reaches 422 and whose widest gap runs from 188 to 323. Half is carried by free paths of over 0.40 nm, in modes that hold 1.5% of the heat capacity. Half is carried by phonons that are faster than 0.93 km/s, and half by those that live longer than 0.55 ps. These medians follow whichever modes still carry the heat, so more scattering can raise them.", "By frequency, in steps of 50 cm⁻¹ from zero, the shares of the heat are 71, 14, 6, 3, 0, 0 and 2%, with 4% above 350. By branch, counted from the lowest at each wavevector, the first 6 carry 22, 27, 7, 4, 5 and 3%, and the other 18 together 33%.", "These are the 8 modes with the largest shares of the heat on this mesh of 1,210 wavevectors, each with its number of equivalent wavevectors, its frequency, speed and lifetime, and their joint share: branch 1 at q = (0, 0, 1/11), ×2, 4 cm⁻¹, 1.7 km/s, 9.3 ps, 4.5%; branch 2 at q = (1/5, 0, 0), ×2, 9 cm⁻¹, 1.5 km/s, 11 ps, 4.0%; branch 2 at q = (0, 1/11, 0), ×2, 8 cm⁻¹, 1.6 km/s, 7.9 ps, 3.3%; branch 1 at q = (1/5, 0, −1/11), ×2, 7 cm⁻¹, 1.6 km/s, 6.9 ps, 3.0%; branch 2 at q = (0, 1/11, 1/11), ×4, 11 cm⁻¹, 1.8 km/s, 3.0 ps, 2.8%; branch 2 at q = (1/5, 1/11, −1/11), ×4, 11 cm⁻¹, 1.5 km/s, 3.3 ps, 2.1%; branch 1 at q = (1/5, 0, 0), ×2, 7 cm⁻¹, 1.4 km/s, 5.8 ps, 2.0%; branch 2 at q = (1/5, 0, −1/11), ×2, 10 cm⁻¹, 1.7 km/s, 3.5 ps, 1.8%. The modes nearest Γ also stand for the longer waves that the mesh misses, so their shares, and those of the lowest frequencies, depend on the mesh. The four-phonon rates are sampled at random, so the lifetime and share of a mode that is scattered mostly that way can be far off.", "It would be 26% higher without four-phonon scattering, the same with one isotope of each element, and the same by relaxation times. Tunnelling between modes gives 87% of it, or 0.22 W/(m K), which is left out of the shares of the heat above. In grains of 100 nm, whose walls scatter every phonon, it is 0.25 W/(m K), or 96% as much. That includes 0.22 W/(m K) of tunnelling, which was calculated again with the walls' scattering added to the modes' widths. Of the heat in those grains, tunnelling aside, half is carried below 23 cm⁻¹ and nine tenths below 139, and the lowest three branches carry 53%. With tunnelling, the conductivity within such a grain is 0.26 W/(m K) along a, 0.24 along b and 0.27 along c. Tunnelling isn't calculated again for the mean values without four-phonon scattering and with one isotope of each element, but is held at 0.22 W/(m K).", "By the fitted force constants, the lowest optical mode at Γ is 20 cm⁻¹, with 50% of its kinetic energy on Hg, 25% on Ag and 19% on Te; and the lowest mode of the waves that double the cell, at q = (1, 0, 1/2), is 12 cm⁻¹, with 37% of its kinetic energy on Hg, 36% on Ag and 21% on Te. Under 40 cm⁻¹ the fit can be off by tens of cm⁻¹, and can hide a weak instability. A mode can be low because its atoms are heavy, so these shares needn't show which atom is held most loosely.", "At 600 K its phonons are strongly damped. Heat then also shifts their frequencies, which is left out, and can change the value by a third or more.", "A separate calculation of its harmonic spectrum, by frozen waves, found no imaginary mode at its own wavevectors."]}, "run_times": {"this_property": ["Drawing of randomly displaced supercells: 1 s on 4 vCPUs (AMD EPYC).", "r²SCAN+rVV10 single point, 162 runs: from 8 s (24 atoms, 12 k-points) to 32 s (40 atoms, 16 k-points) on 16 vCPUs (AMD EPYC), summing to 35 min.", "r²SCAN+rVV10 single point, 20 runs (24 atoms, 9 k-points): 21 to 24 s each on 4 vCPUs (AMD EPYC), summing to 7.5 min.", "r²SCAN DFPT permittivity and Born charges with their ground state (8 atoms, 200 k-points, further k-points of its own for the field's response): 8 s on one H100 GPU.", "phono3py and FourPhonon, phonon Boltzmann transport with three-phonon scattering and randomly sampled four-phonon processes, after a fit of force constants to given forces (8 atoms, 1,210 three-phonon q-points): 4.3 min on 16 vCPUs (AMD EPYC).", "Together these used 11 vCPU-hours and 8 s of an H100."]}}